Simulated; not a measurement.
{"formula": "InAlN2", "space_group": "Pmc2_1", "property": "point defect", "of": {"defect": "interstitial Al"}, "method": {"name": "HSE06 supercell at one k-point, with the atoms held where r²SCAN left them after a search in PBEsol, and corrected for its size", "program": "VASP 6.6.1, with our DFT code for the band gap and the permittivities, and pydefect 0.10.1 for the correction", "known_error": "This sort of defect wasn't checked systematically, but donors' levels deeper than 0.1 eV were 0.3 eV from measured ones on average, and anion vacancies' 0.5 eV."}, "notes": ["Charges from +3 to +1 were calculated, in a supercell of 64 atoms whose images lie 10.3 Å apart. There, at one mean-value k-point, away from Γ, VASP relaxed eight defect structures with PBEsol, and then, with r²SCAN, the best at each charge that the defect held. A relaxation stops, often at its first step in the second functional, once it is predicted to gain under 4 meV more in the first or 8 meV in the second, and that gain is counted. One that runs out of steps may have up to 50 meV left. The size correction (after Kumagai and Oba) uses a static permittivity of 9.6 to 11.0 by axis.", "Only its likeliest places were calculated, so a lower one may have been missed. Only the nearest neighbours are listed, so longer bonds may be left out.", "The remaining notes are on the crystal's structure and ground state.", "The gap in r²SCAN is typically 20 to 30% too narrow, by our tests."], "caution": "Some of these results are doubtful; see the notes after them.", "values": {"host_band_gap_eV": 2.5, "stable_charges": null, "transition_levels": [{"charges": "+3/+2", "above_valence_band_eV": null, "below_conduction_band_eV": null}, {"charges": "+2/+1", "above_valence_band_eV": null, "below_conduction_band_eV": null}, {"charges": "+1/0", "above_valence_band_eV": null, "below_conduction_band_eV": null}]}, "structure": {"cell": {"a": 3.294, "b": 5.771, "c": 5.372}, "sites": [["In", "2a", 0, 0.176, 0], ["Al", "2b", 0.5, 0.3394, 0.4984], ["N", "2a", 0, 0.1893, 0.5937], ["N", "2b", 0.5, 0.3659, 0.1484]], "relaxed_in": "r²SCAN", "starting_structure": "an ordered model of a disordered alloy, made by putting other elements into a structure from the Materials Project or the Crystallography Open Database and relaxing it with the learned potential PET-OMat"}, "ground_state": {"method": "r²SCAN", "program": "our DFT code", "energy_above_hull_meV_per_atom": 39, "magnetic_order": "none"}, "notes_on_the_results": {"notes": ["VASP then ran HSE06 on two of the defect's structures and on the perfect cell, with the atoms held. Those are the states that were stable in r²SCAN or might become so, and the hybrid hasn't tested any other charge. The valence-band top is the perfect cell's highest level, moved by r²SCAN's step from its k-point to the true top, and the gap of 2.5 eV is HSE06's by our DFT code.", "As the Fermi level rises through the gap, the defect's charge seems to go from +3 to +2, then +1, then 0. (+3/+2) isn't settled: at a charge of +2, no state was found that holds its electron, but with a calculated band mass of 0.21 free-electron masses that would be bound too tightly for a hydrogen-like model. (+2/+1) isn't settled: at a charge of +2, no state was found that holds its electron, but with a calculated band mass of 0.21 free-electron masses that would be bound too tightly for a hydrogen-like model. (+1/0) isn't settled: at a charge of +1, a further electron may well be held like the one before it, but this method can't show by how much. It isn't known whether the defect can turn negative.", "Counting from the valence-band top, the study from r²SCAN's energies, in the same gap, has (+3/+2) not settled; (+2/+1) not settled; (+1/0) not settled. Not all of that study's levels are settled.", "At a charge of +3, it has 4 N at 1.93 to 2.18 Å.", "In HSE06 some of the charge is in a band at a charge of +2, so that state is left out.", "These further numbers aren't settled. A state at a charge of +2 isn't counted, since some of the charge is in a band. If it is counted, then by HSE06's own states, at +3 and +2, (+3/+2) lies 0.15 eV below the conduction-band bottom. The energy of so spread an electron depends on the cell. At its one k-point, the perfect crystal's lowest empty level lies 0.95 eV above the conduction-band bottom, and the electron gains up to 0.16 eV by exchange with itself.", "HSE06 often makes so wide a gap too narrow, by a few tenths of an eV or, in the widest, by over 2 eV, so levels may lie further from one edge or both than is given, and one just inside the true gap may be missed.", "The remaining notes are on the crystal's structure and ground state.", "Another structure of this formula, one from the Materials Project in space group Pna2_1, lies 26 meV per atom below the crystal."]}, "run_times": {"this_property": ["Our DFT code, r²SCAN single point (8 atoms, 90 k-points): 6 s on 4 vCPUs (AMD EPYC).", "Our DFT code, HSE06 single point with band energies (8 atoms, 108 k-points, bands at 2 k-points): 31 s on 16 vCPUs (AMD EPYC).", "Our DFT code, r²SCAN single point with band energies (8 atoms, 250 k-points, bands at 4 k-points): 8 s on 4 vCPUs (AMD EPYC).", "Our DFT code, r²SCAN DFPT Γ-point phonons, permittivity and Born charges with their ground state (8 atoms, 144 k-points, further k-points of its own for the field's response): 22 s on 16 vCPUs (AMD EPYC).", "pydefect, finite-size charge corrections, 13 runs: 2 to 3 s each on 4 vCPUs (AMD EPYC), summing to 32 s.", "Its runs, timed or not, include those on the perfect crystal, and the semilocal search for the defect's structures."]}}